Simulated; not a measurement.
{"formula": "K3Cd2F7", "space_group": "I4/mmm", "property": "spin–orbit splittings at the band edges", "method": {"name": "r²SCAN with spin–orbit coupling", "program": "dft", "known_error": "In our tests on 11 semiconductors with no atom heavier than tellurium, r²SCAN's split-off energies were typically 5% under the measured ones (in Carrier and Wei, arXiv:cond-mat/0403409), while its gaps are usually too narrow, and its spin splittings have had only one test against measurement (Sakano et al., arXiv:1205.3005)."}, "notes": ["The bands, and so the gap, were made self-consistent with spin–orbit coupling, with no atom moved.", "The crystal has an inversion, which with time reversal keeps every level twofold, so no band's spins are split.", "Coordinates of k are in the reciprocal axes of the conventional cell.", "The remaining notes are on the crystal's structure and ground state.", "The gap of a halide in r²SCAN is typically 25 to 35% too narrow, by our tests."], "structure": {"cell": {"a": 4.385, "c": 21.882}, "sites": [["K", "2a", 0, 0, 0], ["K", "4e", 0, 0, 0.184], ["Cd", "4e", 0, 0, 0.3992], ["F", "2b", 0, 0, 0.5], ["F", "4e", 0, 0, 0.2995], ["F", "8g", 0, 0.5, 0.0975]], "relaxed_in": "r²SCAN", "starting_structure": "a calculated one, made by putting other elements into a structure from the Materials Project or the Crystallography Open Database and relaxing it with the learned potential PET-OMat"}, "values": {"r²SCAN_gap_without_the_coupling_eV": 4.28, "r²SCAN_gap_with_the_coupling_eV": 4.27, "valence_top_at": "zone-boundary point k = (0.5, 0.5, 0)", "conduction_bottom_at": "Γ", "valence_spin_splitting_meV": 0, "valence_spin_splitting_coefficient_α_eV_Å": 0, "conduction_spin_splitting_meV": 0, "conduction_spin_splitting_coefficient_α_eV_Å": 0}, "ground_state": {"method": "r²SCAN", "program": "dft", "energy_above_hull_meV_per_atom": 21, "magnetic_order": "none"}, "notes_on_the_results": {"notes": ["Without the coupling, the valence edge at the zone-boundary point k = (0.5, 0.5, 0) has three levels within 27 meV. With it, the second pair of levels there lies 1.5 meV lower than the first, and the third 29 meV lower. The closest fit to one threefold level has a split-off energy of 2.1 meV. That doesn't count as a value, since unrelated levels can fit so small an energy by chance.", "Without the coupling, the conduction edge isn't a threefold level that lies clear of the other bands, so it gets no split-off energy."]}, "run_times": {"this_property": ["r²SCAN+SOC single point with band energies (12 atoms, 64 k-points, with a search for the band edges over many further k-points): 13 s on 16 vCPUs (Intel Xeon)."]}}